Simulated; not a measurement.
{"formula": "Sc3Au2Al7", "space_group": "R-3m", "property": "relaxed structure and formation energy", "method": {"name": "r²SCAN", "program": "our DFT code", "known_error": "On alloys and other crystals with few anions or none in our tests, it missed measured formation enthalpies by 0.05 eV per atom and volumes by 1.5% on average. Its competing phases and elements may have used any of our builds. Put on one zero, their energies agreed within 0.13 meV per atom in nine of ten, but about one magnetic run in fifty ended in another state."}, "notes": ["A learned potential took the relaxation's first steps, and DFT finished it. No distortion of lower symmetry was looked for, except any that an order of spins or orbitals brings, so the crystal may be unstable against one.", "The values with spin–orbit coupling rest on a further run, with no atom moved. All the others leave it out. In our tests on six compounds, our DFT code and VASP differed by 0.01 eV per atom on average in the coupling's effect on the formation energy.", "The hull is built from a list of measured and predicted phases of these elements, in the same method. Most of those were relaxed by a learned potential and then loosely by DFT, which in a few left the potential's cell as it was.", "In our tests the cohesive energies of 22 transition metals missed by 0.4 eV per atom on average, and a compound carries its elements' errors in proportion.", "The states at the Fermi level are averaged over about 0.1 eV.", "A label such as Sc1 counts that element's sites, in the structure's order.", "The formation energy is relative to hcp Sc (ferromagnetic in r²SCAN, unlike the real metal; the moments lower that metal by about 40 meV per Sc atom), fcc Au and fcc Al.", "Our list of phases has no other structure of this formula, so none was compared."], "structure": {"cell": {"a": 5.369, "c": 25.596}, "sites": [["Sc", "3a", 0, 0, 0], ["Sc", "6c", 0, 0, 0.1436], ["Au", "6c", 0, 0, 0.3353], ["Al", "3b", 0, 0, 0.5], ["Al", "18h", 0.1629, 0.8371, 0.2487]], "relaxed_in": "r²SCAN", "before_relaxation": {"source": "a calculated one from the Alexandria database", "space_group": "R-3m", "cell": {"a": 5.399, "c": 25.724}, "sites": [["Sc", "3a", 0, 0, 0], ["Sc", "6c", 0, 0, 0.1438], ["Au", "6c", 0, 0, 0.3356], ["Al", "3b", 0, 0, 0.5], ["Al", "18h", 0.1625, 0.8375, 0.2482]]}}, "values": {"formation_energy_eV_per_atom": -0.548, "energy_above_hull_meV_per_atom": 62, "cohesive_energy_eV_per_atom": 4.22, "band_gap_eV": 0.0, "states_at_fermi_level_per_eV_per_atom": 0.39, "unenhanced_sommerfeld_coefficient_mJ_per_K2_per_mol_of_atoms": 0.92, "density_g_per_cm3": 5.6, "volume_Å3_per_atom": 17.75, "magnetic_order": "none", "formation_energy_with_spin_orbit_eV_per_atom": -0.558, "band_gap_with_spin_orbit_eV": 0.0, "states_at_fermi_level_with_spin_orbit_per_eV_per_atom": 0.39, "dimensions_of_bonding": 3, "is_polar": false, "nearest_neighbours_Å": {"Al–Al": 2.62, "Au–Al": 2.64, "Sc–Al": 3.08, "Sc–Au": 3.1}, "neighbours": {"Sc1": "6 Au at 3.10 Å, 12 Al at 3.45 Å and 2 Sc at 3.68 Å", "Sc2": "12 Al (6 at 3.08, 3 at 3.09 and 3 at 3.16 Å) and 4 Sc (3 at 3.32 and 1 at 3.68 Å)", "Au": "6 Al (3 at 2.64 and 3 at 2.68 Å), 3 Sc at 3.10 Å and 3 Au at 3.10 Å", "Al1": "6 Al at 2.63 Å and 6 Sc at 3.16 Å [icosahedron]", "Al2": "5 Al (2 at 2.62, 1 at 2.63 and 2 at 2.74 Å), 2 Au at 2.64 and 2.68 Å and 5 Sc (2 at 3.08, 1 at 3.09 and 2 at 3.45 Å) [icosahedron]"}, "lowest_mixture_of_other_formulas": [{"formula": "ScAl3", "space_group": "Pm-3m", "share_of_atoms": 0.5, "formation_energy_eV_per_atom": -0.481, "structure_is_from": "the Materials Project"}, {"formula": "ScAuAl", "space_group": "P-62c", "share_of_atoms": 0.375, "formation_energy_eV_per_atom": -0.824, "structure_is_from": "the Materials Project"}, {"formula": "AuAl2", "space_group": "Fm-3m", "share_of_atoms": 0.125, "formation_energy_eV_per_atom": -0.483, "structure_is_from": "the Materials Project"}], "energy_above_that_mixture_meV_per_atom": 62}, "notes_on_the_results": {"notes": ["No lower state came from starting with parallel or opposed spins."]}, "run_times": {"relaxation_and_ground_state": ["The learned potential PET-MAD, first guess at the structure, which DFT may not use (12 atoms): 18 s on 4 vCPUs (AMD EPYC).", "Our DFT code, r²SCAN single point, 9 runs (12 atoms): from 10 s (196 k-points, light settings) to 32 s (196 k-points, spin-polarised, light settings) on 4 vCPUs (Intel Xeon), summing to 2.6 min.", "Our DFT code, r²SCAN single point, 3 runs (24 atoms, spin-polarised, light settings): from 10 s (98 k-points) to 35 s (100 k-points) on 16 vCPUs (Intel Xeon), summing to 60 s.", "Our DFT code, r²SCAN relaxation, 2 runs (12 atoms): 6 s (196 k-points, 5 steps) and 9 s (500 k-points, 4 steps) on 16 vCPUs (Intel Xeon).", "Our DFT code, r²SCAN single point with band energies (12 atoms, 242 k-points, bands at 150 k-points): 10 s on 16 vCPUs (Intel Xeon).", "Our DFT code, r²SCAN single point with density of states (12 atoms, 108 k-points, 864-point k-mesh for the density of states): 8 s on 16 vCPUs (Intel Xeon).", "Our DFT code, r²SCAN+SOC single point with density of states (12 atoms, 108 k-points, 864-point k-mesh for the density of states): 22 s on 16 vCPUs (Intel Xeon).", "Together these used 42 vCPU-minutes."]}}